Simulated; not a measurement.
{"formula": "Fe2V4O13", "space_group": "P2_1/c", "property": "relaxed structure and formation energy", "method": {"name": "r²SCAN+U (U = 2.5 eV on Fe and 1 eV on V)", "program": "dft", "known_error": "On oxides and halides with a U in our tests, it missed measured formation enthalpies by 0.03 eV per atom and volumes by 1% on average. Its competing phases and elements may have used one too. Put on one zero, their energies agreed within 0.13 meV per atom in nine of ten, but about one magnetic run in fifty ended in another state."}, "notes": ["The hull is built from a list of measured and predicted phases of these elements, in the same method. Most of those were relaxed by a learned potential and then loosely by DFT, which in a few left the potential's cell as it was.", "The energies of the metals with a U, and of O₂, F₂ and Cl₂, each have a shift that is fitted to measured formation enthalpies.", "A label such as Fe1 counts that element's sites, in the structure's order.", "The formation energy is relative to Fe's fitted energy, V's fitted energy and O₂'s fitted energy.", "In our tests on oxides, the gap in r²SCAN with a U missed measured ones by 0.5 eV on average, and was about as often too wide as too narrow.", "r²SCAN+U can choose the wrong magnetic order, or give one to a crystal that really has none."], "values": {"formation_energy_eV_per_atom": -2.169, "energy_above_hull_meV_per_atom": 0, "band_gap_eV": 2.61, "gap_is_direct": false, "least_direct_gap_eV": 2.63, "density_g_per_cm3": 3.1, "volume_Å3_per_atom": 14.78, "magnetic_order": "antiferromagnetic", "kind_of_order_is_decided_in_this_method": true, "net_moment_μB_per_formula_unit": 0.0, "dimensions_of_bonding": 3, "is_polar": false, "nearest_neighbours_Å": {"V–O": 1.65, "Fe–O": 1.95}, "neighbours": {"Fe1 and Fe2": "6 O at 1.95 to 2.08 Å [FeO₆ octahedron, angles 78 to 98°]", "V1, V2, V3 and V4": "4 O at 1.65 to 1.78 Å [VO₄ tetrahedron]", "O1 and O13": "1 V at 1.75 Å and 2 Fe at 2.02 to 2.08 Å", "O2 and O6": "2 V at 1.77 to 1.78 Å (138 to 141° apart)", "O3, O4, O5, O7, O8, O9, O10 and O11": "1 V at 1.65 to 1.67 Å and 1 Fe at 1.95 to 2.00 Å (V–O–Fe 132 to 174°)", "O12": "2 V at 1.76 and 1.77 Å (163° apart)"}, "shortest_distances_of_other_pairs_Å": {"Fe–Fe": 3.19, "V–V": 3.31, "Fe–V": 3.33}, "lowest_mixture_of_other_formulas": [{"formula": "FeVO4", "space_group": "P-1", "share_of_atoms": 0.632, "formation_energy_eV_per_atom": -2.071, "structure_is_from": "the Materials Project"}, {"formula": "V2O5", "space_group": "P4/n", "share_of_atoms": 0.368, "formation_energy_eV_per_atom": -2.296, "structure_is_from": "our own calculations"}], "energy_above_that_mixture_meV_per_atom": -15}, "measured": ["Measured at 153 K: a = 8.300 Å, b = 9.404 Å, c = 14.560 Å and β = 102.00° (Wang et al., Inorganic Chemistry, 1998; COD 4323270). The relaxed volume is 1.0% larger. In the measured cell, the relaxed fractional coordinates put every atom within 0.09 Å of its measured place.", "Measured on Fe2V4O13 (phase not stated): density 3.12 g/cm³ (crystalline phase).", "Measured: volume 14.66 Å³/atom (diffraction)."], "structure": {"cell": {"a": 8.359, "b": 9.421, "c": 14.614, "beta": 102.63}, "sites": [["Fe", "4e", 0.193, 0.0006, 0.0073], ["Fe", "4e", 0.3052, 0.0011, 0.4837], ["V", "4e", 0.0418, 0.7097, 0.0919], ["V", "4e", 0.1405, 0.7405, 0.8239], ["V", "4e", 0.2538, 0.2237, 0.6721], ["V", "4e", 0.4683, 0.2134, 0.9057], ["O", "4e", 0.0084, 0.6178, 0.5464], ["O", "4e", 0.0571, 0.1668, 0.6845], ["O", "4e", 0.1386, 0.6157, 0.0243], ["O", "4e", 0.1414, 0.1371, 0.4116], ["O", "4e", 0.1602, 0.6155, 0.3902], ["O", "4e", 0.1579, 0.7136, 0.2093], ["O", "4e", 0.2326, 0.1156, 0.125], ["O", "4e", 0.28, 0.6196, 0.8702], ["O", "4e", 0.319, 0.1128, 0.6006], ["O", "4e", 0.3469, 0.6399, 0.5763], ["O", "4e", 0.3496, 0.116, 0.9588], ["O", "4e", 0.3872, 0.2245, 0.7834], ["O", "4e", 0.493, 0.1151, 0.4527]], "relaxed_in": "r²SCAN+U (U = 2.5 eV on Fe and 1 eV on V)", "before_relaxation": {"source": "a measured one from the Crystallography Open Database", "space_group": "P2_1/c", "cell": {"a": 8.3, "b": 9.404, "c": 14.56, "beta": 102}, "sites": [["Fe", "4e", 0.1893, 0.0012, 0.0069], ["Fe", "4e", 0.3081, 0, 0.4816], ["V", "4e", 0.0425, 0.7074, 0.0919], ["V", "4e", 0.1438, 0.7408, 0.8222], ["V", "4e", 0.2524, 0.2221, 0.6722], ["V", "4e", 0.4697, 0.2123, 0.9044], ["O", "4e", 0.008, 0.618, 0.5462], ["O", "4e", 0.055, 0.165, 0.6878], ["O", "4e", 0.137, 0.617, 0.022], ["O", "4e", 0.141, 0.135, 0.4094], ["O", "4e", 0.161, 0.616, 0.3908], ["O", "4e", 0.163, 0.707, 0.2075], ["O", "4e", 0.231, 0.117, 0.1256], ["O", "4e", 0.286, 0.62, 0.8684], ["O", "4e", 0.315, 0.113, 0.5988], ["O", "4e", 0.346, 0.639, 0.5765], ["O", "4e", 0.35, 0.115, 0.9569], ["O", "4e", 0.39, 0.223, 0.7822], ["O", "4e", 0.495, 0.113, 0.4524]]}}, "notes_on_the_results": {"notes": ["DFT reaches this structure both by itself and after a learned potential has taken the relaxation's first steps. No distortion of lower symmetry was looked for, except any that an order of spins or orbitals brings, so the crystal may be unstable against one.", "Through its 6 O, each Fe shares an edge with 1 Fe, and corners with 6 V. Through their 4 O, V1 and V4 each share corners with 4 Fe and 1 V (V–O–V 141 to 163°). Through their 4 O, V2 and V3 each share corners with 2 Fe and 2 V (V–O–V 138 to 163°).", "The V₂O₅ in the mixture lies 11 meV per atom below a measured form, which is in space group Pmmn (COD 2020756).", "Occupations of the d shells' natural orbitals, out of 1 for each spin, with U = 2.5 eV on Fe and 1 eV on V: Fe1, majority 0.99 × 3, 0.98 × 2 and minority 0.24, 0.23, 0.09 × 2, 0.08; Fe2, majority 0.99 × 3, 0.98 × 2 and minority 0.24, 0.23, 0.09 × 2, 0.08; V1, 0.36, 0.34, 0.32, 0.30, 0.29 in both spins; V2, majority 0.37, 0.35, 0.33, 0.31, 0.28 and minority 0.36, 0.34, 0.31, 0.29, 0.27. Other sites are left out.", "The band gap is indirect, from Γ to the zone-boundary point k = (0, 0.5, 0). The least direct gap lies at a point near k = (0.5, 0.14, 0). Here k is in the reciprocal axes of the conventional cell."]}, "run_times": {"relaxation_and_ground_state": ["The learned potential PET-OMat, first guess at the structure, which DFT may not use (76 atoms): 24 s on 4 vCPUs (AMD EPYC).", "r²SCAN+U single point, 3 runs (76 atoms, spin-polarised): from 4 s (12 k-points) to 5 s (36 k-points) on one H100 GPU, summing to 12 s.", "r²SCAN+U single point, 51 runs: from 25 s (76 atoms, 12 k-points, light settings) to 3.8 min (76 atoms, 36 k-points, spin-polarised) on 16 vCPUs (AMD EPYC), summing to 54 min.", "r²SCAN+U relaxation (76 atoms, 12 k-points, spin-polarised, 7 steps): 6 s on one H100 GPU.", "r²SCAN+U relaxation, 2 runs (76 atoms, spin-polarised, 5 steps): 61 s (8 k-points) and 1.7 min (12 k-points) on 16 vCPUs (AMD EPYC).", "r²SCAN+U single point with band energies, 3 runs (76 atoms, 36 k-points, spin-polarised): from 4.6 min (bands at 44 k-points) to 6.2 min (bands at 49 k-points) on 16 vCPUs (AMD EPYC), summing to 15 min.", "Together these used 19 vCPU-hours and 18 s of an H100."]}}